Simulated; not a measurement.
{"material": "amorphous Al₀.₆Ga₀.₄O₀.₉₁N₀.₃₉ on GaN", "family": "amorphous insulators on GaN and silicon carbide", "design": {"channel": "GaN", "host": "Al", "guest": "Ga", "share": 0.4, "nitrogen": 0.3}, "what": "one cell of amorphous Al₀.₆Ga₀.₄O₀.₉₁N₀.₃₉", "formula": "Al33Ga22N21O51", "method": "Quenched from the melt with the learned potential PET-MAD, which also gave the vibrations, and relaxed with its cell in r²SCAN (our DFT code). The gap with vibrations is from one snapshot, so its difference from the gap at rest is noisy. A gap is at Γ. It passes over one filled level for every 20 anions, and up to as many empty ones that are spread over fewer than ten atoms. The optical permittivity is from r²SCAN in VASP.", "check_against_measurements": {"summary": "Barriers for holes were compared with 18 photoemission values from three groups, mostly of simple oxides on GaN. A change of insulator within one group's values was 0.63 eV off, against 1.03 eV for predicting no change, but among the metal oxides alone it was hardly better than predicting no change. Barriers for electrons failed the same check (1.6 eV off, no better than no change), and oxynitrides, the interface's own dipole and the other properties are unchecked.", "properties": {"barrier for holes": {"bar": "missed, with an error in a change of 0.63 eV, where 0.5 was allowed and predicting no change gives 1.03", "least_change_taken_as_resolved": "0.65 eV"}}, "failed": {"barrier for electrons": "an error in a change of 1.63 eV, against a bar of 0.50 and 1.60 for predicting no change"}}, "known_limit": "Against 12 measured cases on GaN and SiC, ten of this method's conduction edges were within about 0.8 eV, as often high as low. MgO's was about 3 eV too low, and that of an oxide of Al and Ti 1.5 eV too high. So a change in the barrier for electrons between insulators was no better than predicting none.", "caveats": ["By our own rule, a cell is partly crystallised if its cations' strongest Bragg peak is over half a perfect crystal's. Glassy ones have 0.15 to 0.4 of it, and some lie between.", "The hybrid's gaps of these glasses can miss those of real films by about 2 eV either way. Silica's is 9.9 eV against a measured 8.9 (Afanas'ev and Stesmans, 2000), and MgO's barriers on GaN are 2.3 eV for holes and 0.1 for electrons, against a measured 1.2 and 2.8 (Supardan and colleagues, 2019)."], "quench_ps": 14.4, "partly_crystallised": false, "density_g_cm3": 3.802, "optical_permittivity_zz": 3.47, "gap_ev": {"r2scan": 2.764, "hse06": 3.67, "dielectric_dependent_pbe0": 4.738, "dielectric_dependent_pbe0_with_vibrations": 4.497}, "cations": {"Al": {"anions_around": 4.182, "median_bond_angstrom": 1.812}, "Ga": {"anions_around": 4.045, "median_bond_angstrom": 1.906}}, "largest_force_left_ev_angstrom": 0.044, "structure_from_learned_potential": {"lattice_angstrom": [[11.564, 0.0, 0.0], [0.0, 11.564, 0.0], [0.0, 0.0, 11.564]], "sites_fractional": [["Ga", 0.3476, 0.0715, 0.2083], ["N", 0.998, 0.9982, 0.3697], ["Ga", 0.7091, 0.5493, 0.0714], ["O", 0.912, 0.6314, 0.9145], ["Al", 0.5091, 0.6304, 0.9762], ["Ga", 0.3664, 0.5484, 0.1903], ["Ga", 0.7449, 0.3181, 0.1954], ["Al", 0.7683, 0.3991, 0.6648], ["Al", 0.7271, 0.8442, 0.4937], ["O", 0.9153, 0.3614, 0.6282], ["O", 0.7074, 0.3924, 0.0499], ["O", 0.0345, 0.5358, 0.1136], ["Ga", 0.1707, 0.3916, 0.6819], ["Al", 0.6794, 0.9982, 0.9339], ["O", 0.0423, 0.2532, 0.3357], ["Al", 0.2997, 0.3059, 0.0931], ["O", 0.2324, 0.6481, 0.4454], ["Ga", 0.5975, 0.6537, 0.2626], ["N", 0.2401, 0.1162, 0.483], ["Al", 0.5171, 0.8998, 0.0564], ["N", 0.4072, 0.5292, 0.5984], ["O", 0.6088, 0.9162, 0.1853], ["O", 0.8678, 0.5065, 0.4306], ["Al", 0.9072, 0.6507, 0.396], ["O", 0.0458, 0.3806, 0.9254], ["O", 0.8292, 0.9222, 0.5881], ["Al", 0.9907, 0.4907, 0.5555], ["N", 0.1302, 0.2425, 0.7349], ["N", 0.4138, 0.2201, 0.1795], ["O", 0.1346, 0.4905, 0.2968], ["O", 0.5029, 0.3833, 0.8041], ["Al", 0.0193, 0.5226, 0.9654], ["Al", 0.3102, 0.804, 0.082], ["O", 0.6434, 0.8165, 0.6248], ["O", 0.8254, 0.7833, 0.398], ["N", 0.0203, 0.1314, 0.5709], ["Al", 0.7386, 0.1632, 0.7358], ["Al", 0.5277, 0.9066, 0.313], ["O", 0.692, 0.1649, 0.1562], ["O", 0.4197, 0.0136, 0.3405], ["N", 0.4454, 0.7718, 0.9939], ["O", 0.3792, 0.9389, 0.1275], ["Al", 0.4058, 0.1027, 0.4676], ["O", 0.9721, 0.9235, 0.8929], ["Ga", 0.1538, 0.9736, 0.9038], ["Ga", 0.3483, 0.7847, 0.85], ["N", 0.1437, 0.3964, 0.5189], ["O", 0.2962, 0.2514, 0.948], ["Ga", 0.1268, 0.2409, 0.4658], ["O", 0.4421, 0.8713, 0.7452], ["Ga", 0.3264, 0.6707, 0.5933], ["O", 0.2819, 0.4322, 0.7871], ["Al", 0.7168, 0.4677, 0.4153], ["O", 0.8411, 0.9205, 0.1768], ["Al", 0.9324, 0.1484, 0.3367], ["Al", 0.1228, 0.6385, 0.7633], ["Ga", 0.1192, 0.6319, 0.2106], ["O", 0.4125, 0.1423, 0.7686], ["O", 0.6713, 0.8578, 0.9857], ["O", 0.0349, 0.7619, 0.7523], ["O", 0.5467, 0.2615, 0.9583], ["N", 0.2742, 0.6924, 0.1988], ["N", 0.649, 0.3584, 0.3167], ["Al", 0.3761, 0.0077, 0.7223], ["Al", 0.1096, 0.7487, 0.4441], ["N", 0.2259, 0.8437, 0.9527], ["O", 0.6987, 0.0172, 0.786], ["Al", 0.0888, 0.1406, 0.1329], ["Ga", 0.9375, 0.8662, 0.2941], ["O", 0.8053, 0.0662, 0.9874], ["N", 0.2471, 0.726, 0.7173], ["N", 0.323, 0.4556, 0.0689], ["Ga", 0.2435, 0.4802, 0.4163], ["Ga", 0.2735, 0.5097, 0.9324], ["O", 0.5078, 0.2156, 0.4407], ["Al", 0.6315, 0.3822, 0.9036], ["Al", 0.1471, 0.8484, 0.6873], ["Al", 0.936, 0.0699, 0.9077], ["N", 0.6454, 0.5615, 0.9179], ["O", 0.0105, 0.6422, 0.5121], ["O", 0.7074, 0.1609, 0.5946], ["O", 0.7957, 0.7827, 0.8022], ["Ga", 0.5465, 0.175, 0.0884], ["O", 0.8911, 0.3645, 0.1955], ["O", 0.5233, 0.579, 0.1291], ["Al", 0.3324, 0.7521, 0.3543], ["Al", 0.1663, 0.1109, 0.6419], ["O", 0.1518, 0.2808, 0.1369], ["Al", 0.5018, 0.8631, 0.5793], ["Ga", 0.9639, 0.9857, 0.5301], ["O", 0.7216, 0.3127, 0.789], ["N", 0.0806, 0.1105, 0.9707], ["O", 0.7917, 0.1697, 0.3756], ["Ga", 0.1362, 0.2534, 0.8994], ["O", 0.9429, 0.1265, 0.1791], ["N", 0.7419, 0.665, 0.1781], ["N", 0.4254, 0.7519, 0.4955], ["O", 0.4052, 0.5943, 0.8641], ["N", 0.2077, 0.989, 0.7369], ["O", 0.4743, 0.7669, 0.2789], ["O", 0.6077, 0.9132, 0.4378], ["O", 0.2194, 0.8584, 0.3761], ["N", 0.3924, 0.4724, 0.3408], ["Al", 0.9761, 0.2318, 0.6828], ["Al", 0.419, 0.4908, 0.7451], ["Al", 0.9359, 0.7798, 0.8614], ["O", 0.0826, 0.8666, 0.5505], ["Al", 0.1654, 0.0016, 0.3743], ["N", 0.0203, 0.7264, 0.3032], ["O", 0.547, 0.04, 0.9954], ["O", 0.7813, 0.5445, 0.6928], ["O", 0.8903, 0.1514, 0.7837], ["N", 0.6372, 0.6044, 0.4096], ["O", 0.6916, 0.3773, 0.5363], ["O", 0.1871, 0.0605, 0.2274], ["Al", 0.6768, 0.2328, 0.4631], ["Al", 0.4258, 0.2565, 0.8593], ["O", 0.1432, 0.597, 0.9082], ["Ga", 0.7308, 0.8155, 0.1281], ["Al", 0.7425, 0.8897, 0.7112], ["Ga", 0.4978, 0.5886, 0.4806], ["Al", 0.8093, 0.0686, 0.1405], ["Ga", 0.0424, 0.3882, 0.2133], ["Ga", 0.4866, 0.3326, 0.3222], ["Ga", 0.7633, 0.6218, 0.8235], ["O", 0.0678, 0.5182, 0.6938], ["O", 0.435, 0.004, 0.5785]]}, "structure_after_r2scan": {"lattice_angstrom": [[11.44, 0.056, 0.042], [0.056, 11.369, 0.04], [0.042, 0.04, 11.871]], "sites_fractional": [["Ga", 0.3495, 0.0707, 0.2083], ["N", 0.9964, 0.0042, 0.3721], ["Ga", 0.7077, 0.5443, 0.074], ["O", 0.9065, 0.6298, 0.9123], ["Al", 0.5038, 0.6225, 0.9822], ["Ga", 0.3629, 0.546, 0.1864], ["Ga", 0.7432, 0.32, 0.1914], ["Al", 0.7603, 0.4005, 0.6606], ["Al", 0.7277, 0.8501, 0.4938], ["O", 0.9106, 0.3644, 0.6296], ["O", 0.7147, 0.3856, 0.0437], ["O", 0.038, 0.539, 0.1098], ["Ga", 0.1711, 0.3928, 0.678], ["Al", 0.684, 0.9885, 0.9364], ["O", 0.0411, 0.2569, 0.3363], ["Al", 0.303, 0.3087, 0.0902], ["O", 0.2359, 0.646, 0.4446], ["Ga", 0.5988, 0.6389, 0.2674], ["N", 0.2387, 0.1175, 0.4806], ["Al", 0.5208, 0.8934, 0.063], ["N", 0.4275, 0.538, 0.6042], ["O", 0.6097, 0.9084, 0.1897], ["O", 0.871, 0.5018, 0.4321], ["Al", 0.9047, 0.6502, 0.3949], ["O", 0.0441, 0.3806, 0.9258], ["O", 0.8298, 0.9236, 0.5882], ["Al", 0.9913, 0.4904, 0.5518], ["N", 0.1307, 0.2434, 0.735], ["N", 0.4174, 0.2195, 0.1752], ["O", 0.1232, 0.4951, 0.2986], ["O", 0.5019, 0.3855, 0.8117], ["Al", 0.017, 0.5243, 0.966], ["Al", 0.31, 0.8037, 0.0799], ["O", 0.6421, 0.8184, 0.621], ["O", 0.8251, 0.7887, 0.3982], ["N", 0.02, 0.136, 0.5729], ["Al", 0.7364, 0.1609, 0.7419], ["Al", 0.5298, 0.9023, 0.3165], ["O", 0.6938, 0.162, 0.1609], ["O", 0.4181, 0.012, 0.3403], ["N", 0.4481, 0.7696, 0.9968], ["O", 0.3802, 0.9366, 0.1295], ["Al", 0.4056, 0.1023, 0.4643], ["O", 0.9713, 0.9222, 0.8933], ["Ga", 0.1532, 0.971, 0.9004], ["Ga", 0.3515, 0.7793, 0.85], ["N", 0.1437, 0.3981, 0.5187], ["O", 0.2975, 0.2534, 0.9482], ["Ga", 0.1202, 0.242, 0.4663], ["O", 0.4426, 0.8703, 0.7438], ["Ga", 0.3249, 0.6689, 0.5901], ["O", 0.2812, 0.4399, 0.7795], ["Al", 0.7189, 0.4631, 0.4117], ["O", 0.8456, 0.9181, 0.1765], ["Al", 0.9282, 0.1544, 0.3325], ["Al", 0.12, 0.637, 0.7602], ["Ga", 0.1158, 0.6362, 0.21], ["O", 0.4145, 0.1419, 0.7742], ["O", 0.6813, 0.8488, 0.9949], ["O", 0.0307, 0.7636, 0.75], ["O", 0.5525, 0.2557, 0.9572], ["N", 0.2732, 0.6936, 0.1989], ["N", 0.6441, 0.3836, 0.2976], ["Al", 0.3752, 0.0095, 0.7242], ["Al", 0.1092, 0.749, 0.4433], ["N", 0.2292, 0.8414, 0.9502], ["O", 0.6985, 0.0134, 0.7918], ["Al", 0.0903, 0.141, 0.1298], ["Ga", 0.9372, 0.8711, 0.2982], ["O", 0.8057, 0.067, 0.9875], ["N", 0.2458, 0.7236, 0.7136], ["N", 0.3304, 0.4603, 0.0575], ["Ga", 0.2387, 0.4762, 0.4073], ["Ga", 0.2707, 0.51, 0.9255], ["O", 0.5142, 0.2129, 0.4354], ["Al", 0.6348, 0.3808, 0.9045], ["Al", 0.1454, 0.8482, 0.6842], ["Al", 0.9365, 0.0714, 0.9079], ["N", 0.6431, 0.5583, 0.924], ["O", 0.0081, 0.6439, 0.5093], ["O", 0.7024, 0.151, 0.6048], ["O", 0.7902, 0.7825, 0.7994], ["Ga", 0.5505, 0.1713, 0.087], ["O", 0.8907, 0.3648, 0.1977], ["O", 0.5247, 0.5749, 0.1326], ["Al", 0.3329, 0.7501, 0.3545], ["Al", 0.1666, 0.112, 0.6395], ["O", 0.1539, 0.2831, 0.1361], ["Al", 0.4982, 0.8691, 0.5844], ["Ga", 0.9647, 0.9897, 0.529], ["O", 0.7194, 0.3129, 0.7851], ["N", 0.0813, 0.1107, 0.971], ["O", 0.789, 0.1758, 0.3833], ["Ga", 0.1376, 0.2534, 0.8961], ["O", 0.9435, 0.1276, 0.1796], ["N", 0.7451, 0.6539, 0.1835], ["N", 0.4247, 0.7607, 0.499], ["O", 0.4037, 0.6014, 0.862], ["N", 0.2063, 0.9893, 0.7357], ["O", 0.4766, 0.7595, 0.2871], ["O", 0.6091, 0.9216, 0.4372], ["O", 0.218, 0.8585, 0.376], ["N", 0.3773, 0.4562, 0.324], ["Al", 0.9747, 0.2343, 0.6853], ["Al", 0.4234, 0.4959, 0.7469], ["Al", 0.9313, 0.7791, 0.8581], ["O", 0.0837, 0.8673, 0.5497], ["Al", 0.1657, 0.0052, 0.3723], ["N", 0.0194, 0.7284, 0.3056], ["O", 0.5521, 0.0331, 0.9995], ["O", 0.7576, 0.5473, 0.6932], ["O", 0.8906, 0.1503, 0.7845], ["N", 0.6483, 0.6092, 0.4147], ["O", 0.6908, 0.3707, 0.5305], ["O", 0.1866, 0.0608, 0.2266], ["Al", 0.6745, 0.2202, 0.4767], ["Al", 0.4296, 0.2552, 0.8639], ["O", 0.1386, 0.5985, 0.9026], ["Ga", 0.7356, 0.8074, 0.1361], ["Al", 0.7406, 0.8906, 0.7077], ["Ga", 0.5248, 0.6173, 0.5076], ["Al", 0.8125, 0.0661, 0.1359], ["Ga", 0.0423, 0.39, 0.2118], ["Ga", 0.4888, 0.3324, 0.3144], ["Ga", 0.7551, 0.6208, 0.8252], ["O", 0.0635, 0.5189, 0.6895], ["O", 0.4334, 0.0119, 0.5819]]}, "run_times": ["r²SCAN and HSE06 on the channel's crystal in our DFT code (4 atoms): 11 s on 16 vCPUs (Intel Xeon).", "melt, quench and vibrations of the glass with PET-MAD, 6 runs (127 atoms): 2,342 to 5,694 s each on 4 vCPUs (AMD EPYC).", "r²SCAN relaxation of the glass in our DFT code, 6 runs (127 atoms): 128 to 380 s each on 16 vCPUs (AMD EPYC, Intel Xeon).", "levels of the glass in our DFT code, once with HSE06 and twice with dielectric-dependent PBE0, 6 runs (127 atoms): 164 to 456 s each on 16 vCPUs (AMD EPYC, Intel Xeon).", "melt and quench of the insulator on the channel with PET-MAD, 10 runs (314 atoms): 1,234 to 1,702 s each on 16 vCPUs (AMD EPYC).", "r²SCAN relaxation of the stack in our DFT code, 10 runs (404 atoms): 405 to 1,304 s each on 16 vCPUs (Intel Xeon)."]}